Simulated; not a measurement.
{"formula": "C6H4Cl2CuN2S", "space_group": "P2_1/m", "property": "relaxed structure and formation energy", "method": {"name": "r²SCAN+rVV10", "program": "dft", "known_error": "On molecular and organic crystals with hydrogen in our tests, none with a Hubbard U, it put 14 formation energies 0.1 eV per atom below their measured enthalpies, and made volumes 5% too small, on average. Its competing phases and elements may have used any of our builds. Put on one zero, their energies agreed within 0.13 meV per atom in nine of ten, but about one magnetic run in fifty ended in another state."}, "notes": ["The hull is built from a list of measured and predicted phases of these elements, in the same method. Most of those were relaxed by a learned potential and then loosely by DFT, which in a few left the potential's cell as it was.", "In our tests the cohesive energies of 22 transition metals missed by 0.4 eV per atom on average, and a compound carries its elements' errors in proportion.", "The formation energy leaves out zero-point energy, which matters with so much hydrogen.", "An organic compound can lie far above the hull and still keep, since its bonds change only over high barriers.", "The groups are judged by their atoms' distances, and leave out bonds to metals.", "A label such as C1 counts that element's sites, in the structure's order.", "The formation energy is relative to fcc Cu, graphite, N₂ molecules, H₂ molecules, orthorhombic S₈ and Cl₂ molecules.", "r²SCAN binds monovalent Cu in halides too weakly against divalent Cu and the metal, by 0.3 to 0.5 eV for each Cu atom in our tests against measurement. So it makes the real CuCl, CuBr and CuI unstable, and halides with less Cu too stable.", "Without a U, the gap in r²SCAN+rVV10 of a compound with moments on an open d shell can be several times too narrow.", "r²SCAN+rVV10 can choose the wrong magnetic order, or give one to a crystal that really has none."], "structure": {"cell": {"a": 3.681, "b": 12.391, "c": 8.694, "beta": 98.87}, "sites": [["Cu", "2a", 0, 0, 0], ["C", "4f", 0.0033, 0.1342, 0.6321], ["C", "4f", 0.0316, 0.692, 0.2315], ["C", "4f", 0.0471, 0.1928, 0.5026], ["N", "4f", 0.0638, 0.6516, 0.0898], ["H", "4f", -0.0015, 0.0471, 0.6329], ["H", "4f", 0.083, 0.1511, 0.3965], ["S", "2e", 0.9037, 0.25, 0.0304], ["Cl", "4f", 0.4642, 0.0607, 0.1831]], "relaxed_in": "r²SCAN+rVV10", "before_relaxation": {"source": "a measured one from the Crystallography Open Database", "space_group": "P2_1/m", "cell": {"a": 3.719, "b": 12.62, "c": 8.8, "beta": 97.63}, "sites": [["Cu", "2a", 0, 0, 0], ["C", "4f", 0.0065, 0.1358, 0.6322], ["C", "4f", 0.0241, 0.6931, 0.2296], ["C", "4f", 0.0396, 0.193, 0.5051], ["N", "4f", 0.0488, 0.6531, 0.0905], ["H", "4f", 0, 0.0533, 0.6453], ["H", "4f", 0.0741, 0.1582, 0.4183], ["S", "2e", 0.9265, 0.25, 0.0297], ["Cl", "4f", 0.4533, 0.0578, 0.1795]]}}, "values": {"formation_energy_eV_per_atom": -0.099, "energy_above_hull_meV_per_atom": 264, "cohesive_energy_eV_per_atom": 4.79, "band_gap_eV": 1.22, "gap_is_direct": false, "least_direct_gap_eV": 1.29, "density_g_per_cm3": 2.29, "volume_Å3_per_atom": 12.24, "magnetic_order": "antiferromagnetic", "kind_of_order_is_decided_in_this_method": true, "net_moment_μB_per_formula_unit": 0.0, "covalent_groups_of_non_metals_per_formula_unit": {"C6H4N2S": 1}, "dimensions_of_bonding": 2, "is_polar": false, "nearest_neighbours_Å": {"C–H": 1.08, "C–N": 1.35, "N–S": 1.62, "Cu–N": 2.03, "Cu–Cl": 2.28}, "neighbours": {"Cu": "2 N at 2.03 Å (180° apart) and 4 Cl (2 at 2.28 and 2 at 2.82 Å) [CuN₂Cl₄ octahedron, uneven bonds, angles 85 to 95°]", "C1 and C3": "1 H at 1.08 Å and 2 C at 1.37 to 1.42 Å (C–C–C 117 to 122°)", "C2": "1 N at 1.35 Å and 2 C at 1.41 and 1.44 Å", "N": "1 C at 1.35 Å, 1 S at 1.62 Å (C–N–S 110°) and 1 Cu at 2.03 Å", "H1 and H2": "1 C at 1.08 Å", "S": "2 N at 1.62 Å (97° apart)", "Cl": "2 Cu at 2.28 and 2.82 Å (92° apart)"}, "shortest_distances_of_other_pairs_Å": {"Cu–C": 3.11, "Cu–S": 3.13, "Cu–Cu": 3.68}, "lowest_mixture_of_other_formulas": [{"formula": "NH4Cl", "space_group": "P-43m", "share_of_atoms": 0.375, "formation_energy_eV_per_atom": -0.706, "structure_is_from": "the Materials Project"}, {"formula": "C", "share_of_atoms": 0.375}, {"formula": "CuCl2", "space_group": "C2/m", "share_of_atoms": 0.094, "formation_energy_eV_per_atom": -0.804, "structure_is_from": "the Materials Project"}, {"formula": "CuS2", "space_group": "Pnnm", "share_of_atoms": 0.094, "formation_energy_eV_per_atom": -0.214, "structure_is_from": "the Materials Project"}, {"formula": "N2", "space_group": "P4_2/mnm", "share_of_atoms": 0.062, "formation_energy_eV_per_atom": -0.047, "structure_is_from": "the Materials Project"}], "energy_above_that_mixture_meV_per_atom": 264}, "measured": ["Measured at 298 K: a = 3.719 Å, b = 12.620 Å, c = 8.800 Å and β = 97.63° (Papaefstathiou et al., Crystal Growth & Design, 2001; COD 4505851). The relaxed volume is 4.3% smaller. In the measured cell, the relaxed fractional coordinates put every atom but H within 0.09 Å of its measured place, and every H within 0.22 Å. A measured place of H is often rough, above all where it was found with X-rays, which hardly see H and put it too near the atom that it is bonded to."], "notes_on_the_results": {"notes": ["DFT reaches this structure both by itself and after a learned potential has taken the relaxation's first steps. No distortion of lower symmetry was looked for, except any that an order of spins or orbitals brings, so the crystal may be unstable against one.", "Through its 2 N and 4 Cl, Cu shares edges with 2 Cu. That count leaves out C and S.", "The strongest bonds, judged by their lengths, form layers, and the shortest contact between those is H–H at 2.48 Å. Between atoms other than H it is C–Cl at 3.63 Å.", "No other structure of this formula was found to lie lower.", "The band gap is indirect, from Γ to the zone-boundary point k = (0.5, 0.5, −0.5). The least direct gap lies at the zone-boundary point k = (0, 0.5, 0). Here k is in the reciprocal axes of the conventional cell."]}, "run_times": {"relaxation_and_ground_state": ["The learned potential PET-MAD, first guess at the structure, which DFT may not use (32 atoms): 21 s on 4 vCPUs (AMD EPYC).", "r²SCAN+rVV10 single point, 20 runs (spin-polarised): from 8 s (32 atoms, 16 k-points, light settings) to 32 s (128 atoms, 4 k-points, light settings) on 16 vCPUs (AMD EPYC), summing to 4.5 min.", "r²SCAN+rVV10 single point (32 atoms, 16 k-points, light settings): 9 s on 4 vCPUs (AMD EPYC).", "r²SCAN+rVV10 relaxation, 6 runs (32 atoms, spin-polarised): from 12 s (24 k-points, 2 steps) to 54 s (96 k-points, 5 steps) on 16 vCPUs (AMD EPYC), summing to 2.6 min.", "r²SCAN+rVV10 single point with band energies, 2 runs (32 atoms, 96 k-points, spin-polarised): 37 s (bands at 52 k-points) and 56 s (bands at 96 k-points) on 16 vCPUs (AMD EPYC).", "Together these used 2.4 vCPU-hours."]}}